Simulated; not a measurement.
{"formula": "Sc6Ge2SiTe3", "space_group": "C2/m", "property": "Bader charges", "method": {"name": "r²SCAN, with Bader's analysis of the density", "program": "our DFT code", "known_error": "In our tests on over 100 crystals, our DFT code's and VASP's mean charges of an element differed by 0.01 e in the median, and by about 0.3 e at most, in perchlorates, where our DFT code's match a calculation with all the electrons."}, "notes": ["A Bader charge is not an oxidation state: in a salt it's usually smaller, and in an alloy it also counts how the atoms share the space.", "Our own script averages the atoms' charges, and gives any maximum of the density on a bond between two like atoms of a non-metal or metalloid to those atoms.", "Electrons between the atoms, as in an electride, count as an atom's unless the density has a maximum there.", "The values leave out spin–orbit coupling."], "values": {"mean_charges_e": {"Sc": 1.6, "Ge": -1.9, "Si": -1.92, "Te": -1.29}, "mean_basin_volumes_Å3": {"Sc": 12.0, "Ge": 32.2, "Si": 32.1, "Te": 37.2}}, "structure": {"cell": {"a": 17.723, "b": 4.004, "c": 8.153, "beta": 104.72}, "sites": [["Sc", "4i", 0.1588, 0, 0.1012], ["Sc", "4i", 0.174, 0, 0.5649], ["Sc", "4i", 0.4928, 0, 0.7695], ["Ge", "4i", 0.3335, 0, 0.667], ["Si", "2a", 0, 0, 0], ["Te", "2c", 0, 0, 0.5], ["Te", "4i", 0.3332, 0, 0.1667]], "relaxed_in": "r²SCAN", "starting_structure": "a calculated one from the Alexandria database"}, "ground_state": {"method": "r²SCAN", "program": "our DFT code", "energy_above_hull_meV_per_atom": 31, "magnetic_order": "none"}, "run_times": {"this_property": ["Our DFT code, r²SCAN single point with Bader charges (12 atoms, 288 k-points): 15 s on 16 vCPUs (Intel Xeon)."]}}